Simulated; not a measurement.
{"formula": "RbTiO(PO4)", "space_group": "Pna2_1", "property": "the elastic constants, and the bulk, shear and Young's moduli", "method": {"name": "small strains, starting from the crystal as relaxed in optB86b-vdW", "program": "VASP 6.6.1", "run_in": "optB86b-vdW", "as_run": ["VASP strained the relaxed crystal, in optB86b-vdW."], "in_general": "The cell is strained slightly along each independent direction, its atoms are relaxed, and the elastic constants are read from the stresses, in the ground state's own method and magnetic order. The moduli are Hill's means for a dense polycrystal at 0 K. They say how a perfect crystal gives at first, and nothing of when it yields or breaks. Our DFT code, VASP or ABINIT gives the forces and stresses, and our own scripts fit the constants to them. Outside our DFT code they also relax the atoms, and they correct VASP's stress for its cutoff."}, "notes": ["VASP strained the relaxed crystal, in optB86b-vdW."], "values": {"bulk_modulus_in_GPa": 86, "shear_modulus_in_GPa": 52, "Young's_modulus_in_GPa": 130}, "structure": {"cell": {"a": 12.994, "b": 6.531, "c": 10.563}, "sites": [["Rb", "4a", 0.1067, 0.1911, 0], ["Rb", "4a", 0.1156, 0.7827, 0.2482], ["Ti", "4a", 0.1281, 0.499, 0.5692], ["Ti", "4a", 0.2467, 0.7624, 0.8187], ["P", "4a", 0.0005, 0.333, 0.3142], ["P", "4a", 0.1798, 0.003, 0.5618], ["O", "4a", 0.0127, 0.4802, 0.4267], ["O", "4a", 0.0129, 0.5403, 0.6903], ["O", "4a", 0.095, 0.8081, 0.8354], ["O", "4a", 0.0984, 0.2, 0.2942], ["O", "4a", 0.1119, 0.1922, 0.5909], ["O", "4a", 0.1134, 0.813, 0.5308], ["O", "4a", 0.2201, 0.46, 0.4321], ["O", "4a", 0.2224, 0.5507, 0.6858], ["O", "4a", 0.2482, 0.4602, 0.1761], ["O", "4a", 0.2476, 0.5437, 0.9466]], "relaxed_in": "optB86b-vdW", "starting_structure": "a measured one from the Crystallography Open Database"}, "notes_on_the_results": {"notes": ["Elastic constants in GPa (atoms relaxed under strains of about 1%, x along a and y in the plane of a and b): C₁₁ = 159, C₁₂ = 42.0, C₁₃ = 47.1, C₂₂ = 157, C₂₃ = 57.3, C₃₃ = 162, C₄₄ = 53.7, C₅₅ = 52.6, C₆₆ = 44.8.", "A polycrystal, by Hill's mean: bulk modulus 85.7 GPa, shear modulus 52.1 GPa, Young's modulus 130 GPa, Poisson's ratio 0.25."]}, "run_times": {"this_calculation": ["The learned potential PET-OMat, finite-difference Hessian to precondition DFT's relaxation, 7 runs (64 atoms): 26 to 53 s each on 4 vCPUs (AMD EPYC), summing to 5.7 min.", "VASP, optB86b-vdW relaxation in a fixed cell for the elastic constants, 7 runs (64 atoms, 24 k-points): from 26 min (2 steps) to 72 min (5 steps) on 32 vCPUs, summing to 6.4 h.", "Together these used 207 vCPU-hours."]}}